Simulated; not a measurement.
{"formula": "MoRh", "space_group": "Pmma", "property": "lattice thermal conductivity", "of": {"temperature_K": 600}, "method": {"name": "the phonons' Boltzmann equation with three-phonon, four-phonon and isotope scattering but none by electrons, and wave-like tunnelling between branches, on forces from r²SCAN", "program": "The DFT code, phono3py 4.13 and FourPhonon 1.3, with our own scripts for the force constants", "known_error": "In our test on six metals, against the lattice's part in published calculations that have the electrons' scattering, three came within 15% and three were about 2 to 4 times too high, and four carbides and nitrides that we checked for their high values were 4 to 9 times too high."}, "notes": ["The conductivity is a mean over directions, for the perfect lattice as it is at 0 K, whether or not that survives to this temperature.", "The force constants were fitted to the forces in 128 randomly displaced supercells, without the long-range forces of Born charges, which need a gap.", "In r²SCAN the crystal has no gap, or one of under 0.1 eV. Heat that electrons carry, which is most of a good metal's, is left out, and so is their scattering of phonons. In our test, InAs, InSb and black phosphorus, whose calculated gaps are under 0.1 eV, came within 13% of their measured conductivities. Cu, TiC and θ-TaN came within 15% of the lattice's part in published calculations that have that scattering, but W was 4 times as high. Al was about 2 to 3.5 times as high as published even without it.", "The strongest bonds set the cubic forces' share, which says little of a loosely held atom.", "The carriers' medians are weighted by the heat that each mode carries, and that of the free path needn't be the product of the other two. These medians follow whichever modes still carry the heat, so more scattering can raise them.", "The carriers' speed along a direction is only its part that way, and the figures that name no direction are of the mean.", "Branches are counted from the lowest at each wavevector.", "The phonons' mesh has 3,887 wavevectors, and a listed mode's share of the heat is that of all its equivalent wavevectors together. The modes nearest Γ also stand for the longer waves that the mesh misses, so their shares, and those of the lowest frequencies, depend on the mesh. The four-phonon rates are sampled at random, so the lifetime and share of a mode that is scattered mostly that way can be far off.", "Tunnelling between branches is in the conductivity, and is left out of the shares of the heat and of the medians. Tunnelling isn't calculated again for any figure in grains, with one isotope or without four-phonon scattering.", "The grains' walls are taken to scatter every phonon.", "The heat capacity and the diffusivity too are the vibrations' alone.", "The supercells' electrons are smeared by 0.2 eV, which weakens any anomaly that comes from the Fermi surface.", "Wavevectors q are in the reciprocal axes of the conventional cell."], "structure": {"cell": {"a": 4.406, "b": 2.734, "c": 4.807}, "sites": [["Mo", "2e", 0.25, 0, 0.1709], ["Rh", "2f", 0.25, 0.5, 0.6738]], "relaxed_in": "r²SCAN", "starting_structure": "a calculated one from the Materials Project"}, "values": {"conductivity_W_per_m_K": 10, "conductivity_by_axis_W_per_m_K": {"a": 10, "b": 15, "c": 6.3}, "isotopically_pure_conductivity_W_per_m_K": 11, "conductivity_in_100_nm_grains_W_per_m_K": 8.7, "lattice_thermal_diffusivity_mm2_per_s": 3.7, "isochoric_heat_capacity_MJ_per_m3_K": 2.82, "heat_carriers": {"median_free_path_nm": 12, "median_speed_km_per_s": 2.2, "median_lifetime_ps": 5.5, "percent_of_heat_capacity_that_carries_half_the_heat": 9.4}, "heat_carriers_along_the_best_direction": {"median_speed_km_per_s": 1.9, "median_lifetime_ps": 6.0, "percent_of_heat_capacity_that_carries_half_the_heat": 5.3}, "heat_carriers_along_the_worst_direction": {"median_speed_km_per_s": 1.6, "median_lifetime_ps": 5.8, "percent_of_heat_capacity_that_carries_half_the_heat": 2.4}, "frequency_below_which_heat_is_carried_cm-1": {"50%": 142, "90%": 189}, "percent_of_heat_by_frequency_cm-1": {"0 to 25": 2, "25 to 50": 8, "50 to 75": 6, "75 to 100": 7, "100 to 125": 12, "125 to 150": 22, "150 to 175": 22, "175 to 200": 14, "200 to 225": 4, "over 225": 2}, "percent_of_heat_by_branch": {"1": 13, "2": 16, "3": 14, "4": 15, "5": 11, "6": 9, "7 to 12": 23}, "modes_that_carry_the_most_heat": [{"branch": 3, "at": "q = (0, 0, 1/13)", "equivalent_wavevectors": 2, "frequency_cm-1": 34, "speed_km_per_s": 6.3, "lifetime_ps": 39, "percent_of_heat": 1.1}, {"branch": 3, "at": "q = (0, 1/23, 1/13)", "equivalent_wavevectors": 4, "frequency_cm-1": 46, "speed_km_per_s": 6.0, "lifetime_ps": 20, "percent_of_heat": 0.8}, {"branch": 3, "at": "q = (0, 1/23, 0)", "equivalent_wavevectors": 2, "frequency_cm-1": 35, "speed_km_per_s": 6.5, "lifetime_ps": 23, "percent_of_heat": 0.7}, {"branch": 3, "at": "q = (1/13, 1/23, 0)", "equivalent_wavevectors": 4, "frequency_cm-1": 51, "speed_km_per_s": 6.3, "lifetime_ps": 12, "percent_of_heat": 0.6}, {"branch": 3, "at": "q = (1/13, 1/23, 1/13)", "equivalent_wavevectors": 8, "frequency_cm-1": 58, "speed_km_per_s": 6.0, "lifetime_ps": 7.3, "percent_of_heat": 0.6}, {"branch": 3, "at": "q = (1/13, 0, 0)", "equivalent_wavevectors": 2, "frequency_cm-1": 40, "speed_km_per_s": 6.7, "lifetime_ps": 15, "percent_of_heat": 0.5}, {"branch": 2, "at": "q = (1/13, 0, 0)", "equivalent_wavevectors": 2, "frequency_cm-1": 20, "speed_km_per_s": 3.5, "lifetime_ps": 50, "percent_of_heat": 0.5}, {"branch": 1, "at": "q = (0, 1/23, 0)", "equivalent_wavevectors": 2, "frequency_cm-1": 17, "speed_km_per_s": 3.2, "lifetime_ps": 64, "percent_of_heat": 0.4}], "heat_capacity_weighted_anharmonic_linewidth_percent_of_frequency": 0.95, "cubic_forces_at_classical_thermal_displacements_percent_of_harmonic": 19, "four_phonon_percent_of_heat_carrying_phonons_scattering": 29, "tunnelling_percent_of_conductivity": 1}, "ground_state": {"method": "r²SCAN", "program": "dft", "energy_above_hull_meV_per_atom": 0, "magnetic_order": "none"}, "notes_on_the_results": {"notes": ["The conductivity would be 63% higher without four-phonon scattering, and 6% lower in the relaxation-time approximation. The rise without four-phonon scattering is more than those collisions' share suggests, partly since it rests on modes with little other scattering, which are sampled coarsely.", "Our own correction for the longest sound waves, which phono3py's mesh samples poorly, gives 4% of the conductivity.", "A separate calculation of its harmonic spectrum, by frozen waves, found no imaginary mode at its own wavevectors."]}, "run_times": {"this_property": ["Drawing of randomly displaced supercells: 1 s on 4 vCPUs (AMD EPYC).", "r²SCAN single point, 116 runs: from 8 s (20 atoms, 54 k-points) to 2.4 min (32 atoms, 128 k-points) on 16 vCPUs, summing to 50 min.", "r²SCAN single point, 16 runs (16 atoms): from 20 s (4×4×4 k-mesh) to 72 s (80 k-points) on 4 vCPUs, summing to 11 min.", "phono3py and FourPhonon, phonon Boltzmann transport with three-phonon scattering and randomly sampled four-phonon processes, after a fit of force constants to given forces (4 atoms, 3,887 three-phonon q-points): 5.2 min on 16 vCPUs (Intel Xeon).", "Together these used 15 vCPU-hours."]}}